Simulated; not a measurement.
{"formula": "PbS3", "space_group": "P2_1/m", "property": "refractive index and optical absorption", "method": {"name": "r²SCAN+rVV10 by independent particles, moved to HSE06's gap, without excitons, local fields, phonons or spin–orbit coupling", "program": "dft", "known_error": "In our tests on 54 crystals with direct gaps over 1.2 eV, it missed the refractive index measured below the gap by 3% on average, while Abbe numbers were about a quarter too high, and absorption near the edge was often only half the measured."}, "notes": ["Local fields would lower the index and the absorption most for light polarised perpendicular to its layers. In our tests on four layered semiconductors, that index less the one within the layers was 0.2 to 0.6 too high, so a large birefringence may be half the real one, and a small one many times too small or of the wrong sign. If p, d or f levels of Pb form a band edge, spin–orbit coupling mixes them, which can shrink the spread between polarisations.", "Coordinates of k are in the reciprocal axes of the conventional cell.", "The remaining notes are on the crystal's structure and ground state.", "The ground state's two gaps alone don't show whether spin–orbit coupling has inverted the bands.", "Without spin–orbit coupling, the gap in r²SCAN+rVV10 of a compound of Pb, Bi or Po can be far wider than the real one, as it is in PbTe and Bi₂Te₃."], "caution": "Some of these results are doubtful; see the notes after them.", "structure": {"cell": {"a": 5.619, "b": 4.015, "c": 9.341, "beta": 105.21}, "sites": [["Pb", "2e", 0.1986, 0.25, 0.3607], ["S", "2e", 0.3483, 0.25, 0.861], ["S", "2e", 0.6947, 0.25, 0.9429], ["S", "2e", 0.7241, 0.25, 0.4414]], "relaxed_in": "r²SCAN+rVV10", "starting_structure": "a calculated one from the Alexandria database"}, "values": {"refractive_index_at_long_wavelengths": 3.52, "electronic_permittivity": 12.4, "refractive_index_at_589_nm": 3.41, "refractive_index_at_589_nm_by_polarisation": {"along b": 3.37, "at 5° from c": 3.42, "nearly perpendicular to the bc plane": 3.59}, "birefringence_at_long_wavelengths": 0.781, "birefringence_at_589_nm": 0.221, "abbe_number": null, "onset_of_direct_absorption_at_1_per_μm_eV": 0.69, "onset_above_band_gap_eV": 0.1, "onset_of_direct_absorption_at_10_per_μm_eV": 1.48, "direct_absorption_at_589_nm_per_μm": 29, "efficiency_of_an_ideal_solar_cell_0.5_μm_thick_by_direct_absorption_percent": 17.9}, "ground_state": {"method": "r²SCAN+rVV10", "program": "dft", "energy_above_hull_meV_per_atom": 84, "magnetic_order": "none"}, "notes_on_the_results": {"notes": ["Every transition is moved up by 0.24 eV, which makes the least direct gap 0.69 eV, as in HSE06. The band gap in HSE06 is 0.59 eV, and without phonons nothing is absorbed between the two.", "The transition across r²SCAN+rVV10's least direct gap, at a point near k = (0.14, 0, 0.03), is allowed: its Kane energy 2|p|²/m is 1.31 eV, as a mean over polarisations.", "Some polarisation reaches 1 per μm at 0.69 eV, and at 1.50 eV all of them do, a spread of 0.81 eV. The first polarisation lies at 5° from c and the last nearly perpendicular to the bc plane, 89° apart.", "Up to 8 eV, the mean ε₂, smoothed, has peaks of 11 at 2.5 eV and 9.3 at 3.7 eV.", "Light of 589 nm lies above the direct gap, so the index there is the real part of a complex one, which we haven't tested and which can change fast with the wavelength. The mean index doesn't rise from 656 nm to 486, where it is 3.58 and 3.18, so it has no Abbe number.", "Sunlight (AM1.5G) offers 62.6 mA/cm² above the band gap of 0.59 eV, of which a film 500 nm thick on a mirror, with no reflection at its front, absorbs 59.9 by direct transitions. With only the radiative loss of a perfect absorber with that gap, a film's efficiency would be 17.9%.", "Spin–orbit coupling may invert these bands, which would make this spectrum's edge false.", "The onsets share the error of HSE06's gap. In our tests on 27 semiconductors to which it gave under 1 eV, HSE06 missed the measured gap by 0.2 eV on average."]}, "run_times": {"this_property": ["HSE06 single point with band energies (8 atoms, 80 k-points, bands at 8 k-points): 23 s on 16 vCPUs (AMD EPYC).", "r²SCAN+rVV10 single point with independent-particle optics, 2 runs (8 atoms, 150 k-points): 13 s (1 k-point for the optics, 11 empty bands) and 3.3 min (38 empty bands) on 4 vCPUs (AMD EPYC).", "Together these used 20 vCPU-minutes."]}}